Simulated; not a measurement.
{"formula": "Sr2Pt4Ge3Bi", "space_group": "P-4m2", "property": "optical response and colour of a metal", "method": {"name": "r²SCAN", "program": "dft", "known_error": "In our tests on 21 metals, its reflectance near 633 nm missed the measured one by 4 percentage points in the median, but by 19 to 28 in copper, TiN and AuAl₂, and in an earlier test by 38 in VN."}, "notes": ["The spectrum is that of independent particles, without local fields or spin–orbit coupling. The free electrons' damping isn't calculated, but taken as 0.1 eV. The transitions between bands are smeared by 0.1 eV, and their lifetimes, which would smooth peaks and dips, are left out.", "A reflectance is a flat surface's at normal incidence, and the colour is that of its mirror reflection in daylight. They and ε are means over polarisations. The film is free-standing and has that mean ε, and the sunlight is AM1.5G. The sphere is far smaller than the wavelength, and a value for a range is a mean over photon energy.", "The lowest plasmon is taken as the first energy at which ε₁ rises through zero with an ε₂ under 2, or under 5 if that zero is sharp. The strongest peak of energy loss can lie far higher. Over 8 eV ε₁ often grazes zero, so the plasmon can be many eV wide, and another zero could have counted. Its energy hasn't been tested against measurement."], "values": {"unscreened_plasma_energy_of_free_electrons_eV": 4.57, "least_unscreened_plasma_energy_over_polarisations_eV": 2.88, "polarisation_of_plasmon_and_onset": "across c", "lowest_plasmon_eV": 13.38, "interband_onset_eV": null, "reflectance_percent": {"450 nm": 46, "550 nm": 55, "633 nm": 58, "650 nm": 59}, "permittivity_at_633_nm": {"ε1": -6.3, "ε2": 16}, "interband_ε2": {"0.5 eV": 50, "0.75 eV": 46, "1 eV": 36, "1.25 eV": 23, "1.5 eV": 18, "2 eV": 15, "3 eV": 6.6, "5 eV": 7.6}, "plasmonic_quality_−ε1/ε2_at_633_nm": 0.4, "colour_CIELAB": {"L*": 79, "a*": -3, "b*": 9, "C*": 9}, "sunlight_absorbed_by_an_opaque_piece_percent": 38, "daylight_through_a_10_nm_film_percent": 33, "width_of_hyperbolic_range_eV": 0.0, "absorption_of_a_small_sphere_in_water_um2_per_um3": {"400 to 700 nm": 27, "700 to 1350 nm": 5.3}, "mean_interband_ε2_from_800_to_2500_nm": 34}, "structure": {"cell": {"a": 4.543, "c": 10.243}, "sites": [["Sr", "2g", 0, 0.5, 0.2407], ["Pt", "1a", 0, 0, 0], ["Pt", "1b", 0.5, 0.5, 0], ["Pt", "2g", 0, 0.5, 0.6466], ["Ge", "1c", 0.5, 0.5, 0.5], ["Ge", "2g", 0, 0.5, 0.8867], ["Bi", "1d", 0, 0, 0.5]], "relaxed_in": "r²SCAN", "starting_structure": "a calculated one from the Alexandria database"}, "ground_state": {"method": "r²SCAN", "program": "dft", "energy_above_hull_meV_per_atom": 57, "magnetic_order": "none"}, "notes_on_the_results": {"notes": ["The free electrons' plasma energy is 4.57 eV (5.2 across c and 2.9 along c). The plasmon is given for light polarised across c, where the crystal conducts best. That polarisation's ε₁ first rises through zero at 2.89 eV, but with an ε₂ of 7.6 that is too damped to count as a plasmon. The lowest zero that is sharp, or has little loss, is the plasmon at 13.38 eV.", "For light polarised across c, the ε₂ of the transitions between bands is already over 1 at 0.3 eV, the lowest energy that is looked at, so no onset is given. A clear window, in which it stays under 1 just above the plasmon, is looked for only where the plasmon lies under 5 eV.", "At 633 nm, by axis, ε is −4.4 + 10i across c and −9.9 + 26i along c. Depending on the polarisation, it reflects 54% across c and 66% along c, a contrast of 12 points.", "Between 0.5 and 5 eV, a small sphere of it in water absorbs with its most prominent peak at 2.90 eV, where its cross-section for each volume is 44 μm² per μm³ and ε is −2.7 + 4.6i for the polarisation that absorbs most. The sphere's plasmon needs ε₁ near −3.5 and a small ε₂.", "From 0.56 eV to 1.32 eV, ε₁ is negative for one polarisation and positive for another, and that is the widest of several such stretches. But to count as hyperbolic it has to be larger in size than ε₂ in both, and no such range is 0.05 eV wide. Within that stretch it comes nearest at 0.88 eV, where ε is −42 + 42i across c and 21 + 37i along c."]}, "run_times": {"this_property": ["r²SCAN single point with independent-particle optics (10 atoms, 294 k-points, 147-point k-mesh for the optics, 169 bands, k·p interpolation between the k-points): 96 s on 4 vCPUs (AMD EPYC)."]}}